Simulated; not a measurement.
{"material": "amorphous Sn₅₄Zn₂₃Zr₁₄W₉ oxide", "family": "amorphous oxide semiconductors", "design": {"base": "Sn", "second": "Zr", "second_percent": 14, "third": "Zn", "third_percent": 23, "fourth": "W", "fourth_percent": 9}, "nominal_atomic_percent": {"O": 65.03, "Sn": 18.88, "W": 3.15, "Zn": 8.04, "Zr": 4.9}, "method": "One cell of this glass, which learned potentials quenched from the melt and DFT then relaxed. One cell's values scatter about the glass's. Springs kept the hot anions from pairing. So fast a quench leaves more disorder than a real glass has, and the composition may really crystallise or unmix. VASP then calculated the cells in r²SCAN+rVV10 at one k-point, without spin. A cell counts as relaxed if no force is over 0.15 eV/Å. A learned potential proposes how the ions follow a strain or a field, and directions in which it slides are pinned. That can leave one cell's modulus a fifth too high. The moduli are Voigt's averages, an upper bound. Neighbours are counted within 1.32 times the cation's usual distance to its three nearest anions, and their means are over the cations. The mean bond length averages each kind of bond's median. The formation energy is from the elements' crystals and molecules, whose runs had their own cutoff and k-meshes, with no correction. The electrons' responses are plain r²SCAN's. The spectrum is of independent electrons on a finer mesh, with the empty bands raised by HSE06's shift. Tauc's line is fitted where α is 30,000 to 200,000 per cm, and no gap is given where it ends well below the cells' lowest transitions. The index is at 633 nm, from ε∞ in a finite field, with that spectrum's dispersion.", "check_against_measurements": {"summary": "Against measurements on dense films and bulk glasses of oxides and oxynitrides, this method's mean error, and its root-mean-square error in a change, were: density 1% low and 5% (45 cases); Young's modulus 18% low and 21% (29 cases); index 1% high and 3% (34 cases); dielectric constant κ 3% low and 37% (76 cases); Tauc gap 13% low and 23% (31 cases, and 1 with no value). Over amorphous materials of all sorts, they were 1% high and 2% for 50 bond lengths, and 1% high and 13% for 53 coordination numbers. No formation energy or thermal conductivity was compared.", "properties": {"density": {"bar": "met", "least_change_taken_as_resolved": "12%"}, "Young's modulus": {"bar": "missed, with an error in a change of 21% (23% among films), against a bar of 11% and 64% for predicting no change", "least_change_taken_as_resolved": "26%"}, "refractive index": {"bar": "missed, with an error in a change of 4.1% among films, against a bar of 3.5% and 19% for predicting no change", "least_change_taken_as_resolved": "7%"}, "dielectric constant κ": {"bar": "missed, with an error in a change of 37% (45% among films), against a bar of 15% and 90% for predicting no change", "least_change_taken_as_resolved": "57%"}, "mean bond length": {"bar": "missed, with an error in a change of 2.7% among films, against a bar of 2% and 22% for predicting no change", "least_change_taken_as_resolved": "4%"}, "mean coordination number": {"bar": "missed, with an error in a change of 13% (15% among films), against a bar of 10% and 69% for predicting no change", "least_change_taken_as_resolved": "17%"}}}, "atoms_in_the_cell": {"O": 65, "Sn": 19, "W": 3, "Zn": 8, "Zr": 5}, "density_g_per_cm3": 6.245, "youngs_modulus_gpa": 115.437, "mean_coordination": 5.514, "mean_bond_length_angstrom": 2.051, "formation_energy_ev_per_atom": -2.03, "bulk_modulus_gpa": 112.843, "shear_modulus_gpa": 43.414, "failures": [], "structure_from_the_learned_potential": {"cubic_cell_side_angstrom": 10.9, "positions_angstrom": {"O": [[5.951, 0.716, 3.198], [6.938, 6.332, 5.42], [4.608, 6.607, 3.679], [5.902, 4.366, 6.712], [7.23, 2.284, 8.624], [9.316, 0.377, 6.262], [3.697, 7.788, 0.785], [2.197, 6.369, 3.244], [10.643, 5.562, 4.232], [9.697, 8.284, 1.963], [8.34, 5.599, 0.3], [7.785, 10.302, 8.1], [7.804, 7.768, 7.482], [3.366, 3.878, 2.51], [4.823, 2.939, 9.115], [8.466, 3.178, 0.198], [8.901, 0.252, 1.465], [5.143, 0.348, 8.412], [0.916, 1.795, 0.201], [3.875, 0.758, 1.422], [6.123, 3.697, 3.494], [0.619, 3.136, 5.84], [3.419, 1.598, 4.115], [5.906, 2.672, 1.006], [3.516, 2.951, 0.045], [0.218, 6.077, 7.845], [10.506, 1.606, 4.071], [0.419, 4.333, 10.544], [4.414, 7.07, 6.242], [0.144, 6.241, 1.556], [9.947, 0.57, 9.599], [6.91, 9.344, 5.307], [1.507, 0.153, 2.712], [4.004, 10.433, 5.729], [6.564, 1.607, 5.898], [6.319, 5.224, 9.224], [9.596, 7.828, 10.232], [7.524, 6.29, 2.607], [1.728, 7.67, 5.259], [1.45, 10.53, 5.469], [6.592, 0.254, 10.776], [6.89, 8.23, 10.541], [5.364, 5.396, 0.965], [2.672, 9.179, 7.997], [9.652, 2.974, 8.493], [5.307, 8.129, 8.472], [8.839, 3.92, 2.685], [3.694, 2.002, 6.81], [4.177, 9.831, 10.436], [8.991, 3.875, 5.664], [1.527, 3.919, 8.146], [2.781, 0.886, 9.53], [1.537, 7.452, 9.866], [1.186, 9.956, 10.718], [1.416, 8.572, 2.043], [3.625, 9.609, 3.32], [10.35, 8.757, 7.431], [1.082, 0.662, 7.847], [9.305, 8.231, 4.763], [8.649, 5.388, 8.009], [6.979, 8.802, 2.464], [3.618, 5.997, 8.922], [2.704, 5.284, 0.304], [0.389, 3.512, 2.24], [2.937, 4.935, 5.502]], "Sn": [[4.74, 2.353, 2.656], [5.622, 2.482, 7.382], [1.933, 3.468, 1.036], [7.443, 7.687, 4.074], [3.228, 0.196, 7.618], [0.278, 8.053, 0.505], [4.581, 4.607, 10.162], [8.003, 4.01, 9.309], [8.675, 9.418, 6.448], [6.365, 9.683, 9.32], [3.698, 6.081, 1.937], [10.413, 4.211, 7.192], [5.803, 0.051, 5.048], [1.589, 5.485, 9.336], [10.295, 3.577, 4.123], [3.568, 8.053, 9.51], [9.504, 7.196, 8.378], [9.958, 4.599, 1.083], [8.018, 7.579, 1.046]], "W": [[2.616, 10.889, 4.119], [3.242, 6.564, 4.973], [0.844, 0.612, 9.765]], "Zn": [[7.094, 10.638, 1.888], [10.295, 0.648, 2.537], [1.23, 8.769, 6.778], [8.413, 1.222, 10.816], [0.118, 1.121, 5.929], [7.116, 4.31, 5.127], [2.46, 3.401, 6.56], [8.708, 1.214, 7.889]], "Zr": [[7.028, 4.29, 1.783], [0.224, 7.231, 3.461], [4.674, 1.258, 10.446], [3.005, 9.734, 1.295], [6.161, 6.408, 7.33]]}}, "structure_relaxed_by_dft": {"cubic_cell_side_angstrom": 10.867, "positions_angstrom": {"O": [[5.921, 0.708, 3.178], [6.919, 6.277, 5.417], [4.618, 6.629, 3.667], [5.872, 4.332, 6.699], [7.249, 2.279, 8.569], [9.27, 0.357, 6.21], [3.685, 7.778, 0.773], [2.202, 6.366, 3.243], [10.599, 5.542, 4.238], [9.661, 8.279, 1.965], [8.326, 5.588, 0.291], [7.757, 10.268, 8.068], [7.771, 7.727, 7.477], [3.358, 3.87, 2.501], [4.858, 2.924, 9.1], [8.43, 3.166, 0.211], [8.88, 0.255, 1.47], [5.127, 0.355, 8.374], [0.907, 1.774, 0.246], [3.829, 0.799, 1.424], [6.108, 3.678, 3.489], [0.638, 3.124, 5.803], [3.386, 1.607, 4.118], [5.86, 2.667, 0.992], [3.47, 2.969, 10.855], [0.244, 6.065, 7.808], [10.458, 1.585, 4.029], [0.399, 4.327, 10.505], [4.415, 7.074, 6.232], [0.142, 6.235, 1.557], [9.898, 0.548, 9.57], [6.848, 9.284, 5.306], [1.499, 0.155, 2.685], [3.97, 10.397, 5.709], [6.55, 1.593, 5.851], [6.32, 5.215, 9.2], [9.564, 7.813, 10.2], [7.495, 6.257, 2.591], [1.698, 7.669, 5.234], [1.422, 10.475, 5.448], [6.57, 0.257, 10.747], [6.848, 8.205, 10.517], [5.353, 5.391, 0.957], [2.67, 9.148, 7.978], [9.676, 2.951, 8.489], [5.285, 8.106, 8.456], [8.807, 3.907, 2.693], [3.696, 1.994, 6.786], [4.167, 9.828, 10.403], [8.968, 3.834, 5.665], [1.551, 3.893, 8.124], [2.761, 0.9, 9.497], [1.527, 7.427, 9.841], [1.185, 9.926, 10.678], [1.421, 8.555, 2.048], [3.628, 9.586, 3.303], [10.304, 8.727, 7.404], [1.065, 0.649, 7.815], [9.244, 8.186, 4.744], [8.657, 5.352, 7.976], [6.933, 8.772, 2.459], [3.62, 5.978, 8.89], [2.68, 5.286, 0.318], [0.402, 3.53, 2.257], [2.923, 4.95, 5.494]], "Sn": [[4.719, 2.347, 2.667], [5.624, 2.446, 7.359], [1.927, 3.462, 1.039], [7.367, 7.638, 4.063], [3.21, 0.2, 7.595], [0.274, 8.04, 0.515], [4.58, 4.598, 10.126], [8.003, 3.992, 9.282], [8.629, 9.373, 6.422], [6.344, 9.657, 9.291], [3.696, 6.081, 1.931], [10.407, 4.189, 7.168], [5.775, 0.035, 5.021], [1.596, 5.464, 9.308], [10.262, 3.548, 4.111], [3.554, 8.039, 9.491], [9.483, 7.167, 8.351], [9.931, 4.594, 1.095], [7.987, 7.56, 1.046]], "W": [[2.599, 10.849, 4.111], [3.232, 6.582, 4.961], [0.832, 0.623, 9.734]], "Zn": [[7.078, 10.607, 1.884], [10.356, 0.622, 2.46], [1.217, 8.765, 6.771], [8.376, 1.21, 10.777], [0.104, 1.105, 5.89], [7.096, 4.256, 5.125], [2.476, 3.39, 6.518], [8.726, 1.197, 7.859]], "Zr": [[7.01, 4.267, 1.771], [0.204, 7.223, 3.487], [4.661, 1.267, 10.419], [2.995, 9.725, 1.29], [6.13, 6.38, 7.316]]}}, "run_times": ["melt and quench on the learned potential PET-MAD-S 1.6 (with VASP's single points, to correct its pressure), 6 runs (98 to 100 atoms): 3,871 to 5,846 s each on 16 vCPUs (AMD EPYC).", "r²SCAN+rVV10 relaxation in VASP, 6 runs (98 to 100 atoms): 1,867 to 6,160 s each on 16 vCPUs (AMD EPYC, Intel Xeon).", "r²SCAN response to a field in VASP, 4 runs (100 atoms): 1,722 to 3,503 s each on 16 vCPUs (AMD EPYC, Intel Xeon).", "r²SCAN+rVV10 force constants in VASP, 4 runs (100 atoms): 1,384 to 2,836 s each on 16 vCPUs (AMD EPYC).", "r²SCAN+rVV10 elastic constants in VASP, 6 runs (98 to 100 atoms): 2,167 to 4,981 s each on 16 vCPUs (AMD EPYC, Intel Xeon).", "HSE06 levels in VASP, 4 runs (100 atoms): 290 to 565 s each on 16 vCPUs (AMD EPYC).", "r²SCAN optical spectrum in VASP, 4 runs (100 atoms): 2,081 to 3,054 s each on 16 vCPUs (AMD EPYC)."]}